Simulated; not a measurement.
{"formula": "C14H14CoN8O2", "space_group": "P2_1/c", "property": "magnetic ground state among collinear orders", "method": {"name": "r²SCAN+rVV10", "program": "dft", "known_error": "On insulators without a U in our tests, it told rightly whether a magnet has a net moment or is an antiferromagnet in 124 of 135, missed measured ordered moments by 0.4 μB on average, and gave an order to 9 of 22 that really have none. Its competing phases and elements may have used any of our builds. Put on one zero, their energies agreed within 0.13 meV per atom in nine of ten, but about one magnetic run in fifty ended in another state."}, "notes": ["The moments are spins alone, and a site's is that within a sphere whose radius is about 0.4 of its atom's shortest bond.", "r²SCAN makes azides too stable beside N₂. So an azide can seem stable though the real one would release energy by giving off N₂.", "Without a U, the gap in r²SCAN+rVV10 of a compound with moments on an open d shell can be several times too narrow."], "caution": "Some of these results are doubtful; see the notes after them.", "values": {"magnetic_order": "antiferromagnetic", "kind_of_order_is_decided_in_this_method": true, "net_moment_μB_per_formula_unit": 0.0, "site_moments_μB": {"Co": [2.47, -2.47]}, "list_of_orders": [{"order": "spins opposed in all of the Co–Co pairs at 5.71 Å and all at 11.46 Å", "energy_meV_per_magnetic_atom": -23}, {"order": "the ground state's order (spins opposed in all of the Co–Co pairs at 5.71 Å and none at 11.46 Å)", "energy_meV_per_magnetic_atom": -23}, {"order": "spins opposed in half of the Co–Co pairs at 5.71 Å and none at 11.46 Å", "energy_meV_per_magnetic_atom": -12.7}, {"order": "spins opposed in half of the Co–Co pairs at 5.71 Å and all at 11.46 Å", "energy_meV_per_magnetic_atom": -10.8}, {"order": "parallel spins", "energy_meV_per_magnetic_atom": 0}]}, "structure": {"cell": {"a": 11.478, "b": 8.32, "c": 7.804, "beta": 94.16}, "sites": [["Co", "2a", 0, 0, 0], ["C", "4e", 0.1237, 0.1761, 0.5202], ["C", "4e", 0.2035, 0.0583, 0.4837], ["C", "4e", 0.2436, 0.1242, 0.9321], ["C", "4e", 0.3069, 0.1028, 0.4143], ["C", "4e", 0.328, 0.2336, 0.8914], ["C", "4e", 0.3732, 0.6921, 0.909], ["C", "4e", 0.3929, 0.52, 0.8626], ["O", "4e", 0.4757, 0.021, 0.2831], ["N", "4e", 0.0552, 0.6008, 0.2771], ["N", "4e", 0.0813, 0.7223, 0.215], ["N", "4e", 0.1107, 0.661, 0.6445], ["N", "4e", 0.1412, 0.1677, 0.9915], ["H", "4e", 0.0423, 0.1434, 0.5729], ["H", "4e", 0.1831, 0.5664, 0.0057], ["H", "4e", 0.2561, -0.0037, 0.915], ["H", "4e", 0.2906, 0.7325, 0.8443], ["H", "4e", 0.3651, 0.7044, 0.047], ["H", "4e", 0.4078, 0.1917, 0.84], ["H", "4e", 0.4442, 0.7333, 0.3692]], "relaxed_in": "r²SCAN+rVV10", "starting_structure": "a measured one from the Crystallography Open Database"}, "ground_state": {"method": "r²SCAN+rVV10", "program": "dft", "energy_above_hull_meV_per_atom": 288}, "notes_on_the_results": {"notes": ["By their coarse meshes of k-points, the list's energies can be several meV off.", "Spins are opposed in all of the Co–Co pairs at 5.70 Å and in none at 7.80 Å. The spins form alternating (010) layers, 4.2 Å apart.", "This is the lowest state found from seven collinear starts. The list's distances and energies, per Co, are from rougher runs with fewer k-points, on the structure relaxed from parallel spins. With the two compared states relaxed and with the full k-points, this state lies 26 meV per Co below parallel spins. The list leaves out further states, from 0.0 up."]}}